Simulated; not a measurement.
{"title": "Ca dissolved in TiC", "series": ["Ca in conducting carbides, on a metal's site", "Guests in TiC, on the Ti site"], "method": "Plane-wave PAW DFT in our DFT code, in a neutral periodic cell of the ideal crystal, of fixed size, at 0 K, with no zero-point energy or spin–orbit coupling. The learned potentials PET-MAD-S 1.6 and PET-OMat-S 1.0 proposed starting structures, and give none of the values. r²SCAN relaxed them with quicker settings: a 2×2×2 k-mesh, a smearing of 0.2 eV, coarser grids, larger cores for a host's late metals, and plane waves that fade out around 390 eV. r²SCAN's energies are single points at those structures, on a 6×6×6 mesh (interpolated from a coarser one) with that cutoff at 390 eV and a search for lower electronic and magnetic states, and are extrapolated from a smearing of 0.1 eV to none. PBEsol, RPBE and optB86b-vdW gave single points on the coarse mesh, with spin only where r²SCAN has moments and with those structures stretched to each one's own lattice, and take r²SCAN's correction for the mesh.", "definitions": "A solution energy is that of putting one guest atom in the crystal, and is positive where that costs energy. The guest comes from face-centred cubic Ca. A removed host atom goes to a reservoir at either of two limits. Each is where the host meets that pure element (hexagonal close-packed Ti; diamond) or, if that comes first, where the other element's vacancies cost nothing. Each method has its own limits, which are named as in r²SCAN. These are outer bounds, which ignore antisites, the host's other compounds and any that the guest would form. A relaxation volume is by how much the defect would swell a free crystal, from the cell's pressure. The strain energy is roughly what that swelling would take off the solution energy, and hasn't been taken off. A route's highest saddle includes the making of any vacancy, and so is its activation energy in equilibrium, along its easiest direction. Routes and sites that aren't listed aren't compared, and may be lower.", "known_errors": "These solution energies haven't been checked against measurements. In compounds, activation energies were on average 51% off the measured ones, and 9 of 10 were too high. That misses our mark for the values. In tests, a final mesh 1.6 times as dense moved 9 solution energies by 0.03 eV on average (0.9% of their size, and 0.06 eV at most). Cells of twice the size moved 15 solution energies by 0.05 eV on average (1.4% of their size, and 0.19 eV at most). VASP in our DFT code's place moved 9 solution energies by 0.01 eV on average (0.3% of their size, and 0.03 eV at most).", "doubts": ["Some of these results are doubtful; see the notes after them."], "host": {"name": "TiC", "structure": "rock salt", "space_group": "Fm-3m (225)", "r²SCAN lattice constants, Å": [4.328, 4.328, 4.328], "r²SCAN bulk modulus, GPa": 263, "supercell": "128 sites, at least 12.24 Å from their images", "formation energy, eV per atom": {"r²SCAN": -1.04, "PBEsol": -0.93, "RPBE": -0.88, "optB86b-vdW": -0.97}, "r²SCAN mean Bader charges, e": {"Ti": 1.79, "C": -1.79}, "r²SCAN chemical potentials, in eV from the pure elements'": {"Ti-rich (where C vacancies cost nothing)": {"Ti": -1.29, "C": -0.8}, "C-rich": {"Ti": -2.09, "C": 0.0}}}, "sites": {"on the Ti site": {"solution energy, eV": {"against pure Ti": {"r²SCAN": 5.69, "PBEsol": 5.63, "RPBE": 5.5, "optB86b-vdW": 5.36}, "Ti-rich (where C vacancies cost nothing)": {"r²SCAN": 4.4, "PBEsol": 4.45, "RPBE": 4.24, "optB86b-vdW": 4.29}, "C-rich": {"r²SCAN": 3.6, "PBEsol": 3.78, "RPBE": 3.74, "optB86b-vdW": 3.42}}, "agreement": "r²SCAN, PBEsol, RPBE and optB86b-vdW put its value against pure Ti from 5.36 to 5.69 eV, a spread of 6% of r²SCAN's value.", "in r²SCAN": {"guest's nearest atoms' distances, Å": {"C": [2.29, 2.29, 2.29, 2.29, 2.29, 2.29]}, "guest's Bader charge, e": 1.24, "guest's Bader volume, Å³": 9.5, "guest's moment, μB": 0.0, "relaxation volume, Å³": 9.0, "those distances in the perfect crystal, Å": {"C": [2.16, 2.16, 2.16, 2.16, 2.16, 2.16]}, "guest's distance from the site, Å": 0.0, "largest move of a host atom, Å": 0.13, "strain energy of the fixed cell, eV": 0.05, "atoms around the guest (x y z from it, Å)": "C 2.29 0.00 0.00; C 0.00 0.00 -2.29; C 0.00 0.00 2.29; C 0.00 2.29 0.00; C 0.00 -2.29 0.00; C -2.29 0.00 0.00; Ti 0.00 2.18 -2.18; Ti 2.18 -2.18 0.00; Ti 2.18 0.00 -2.18; Ti -2.18 2.18 0.00; Ti 0.00 -2.18 2.18; Ti -2.18 0.00 2.18; Ti 2.18 2.18 0.00; Ti 2.18 0.00 2.18; Ti 0.00 2.18 2.18; Ti -2.18 0.00 -2.18; Ti 0.00 -2.18 -2.18; Ti -2.18 -2.18 0.00"}}}, "compared": {"Ti-rich (where C vacancies cost nothing)": {"each route's highest saddle over the guest on its lowest site, eV": {"by Ti vacancies": {"r²SCAN": 8.03, "PBEsol": 7.42, "RPBE": 6.69, "optB86b-vdW": 8.08}}}, "C-rich": {"each route's highest saddle over the guest on its lowest site, eV": {"by Ti vacancies": {"r²SCAN": 7.22, "PBEsol": 6.75, "RPBE": 6.19, "optB86b-vdW": 7.22}}}}, "notes_on_the_results": {"doubts": ["The route by Ti vacancies has doubts, which its own record lists."]}, "run_times": ["r²SCAN relaxation of the perfect supercell, in our DFT code (128 atoms): 61 s on 16 vCPUs (AMD EPYC).", "r²SCAN single points at the full cutoff, on the fine mesh with a search for lower electronic states, and on the coarse mesh, in our DFT code (128 atoms): 355 s on 32 vCPUs (AMD EPYC).", "single points in PBEsol, RPBE, optB86b-vdW, in our DFT code (128 atoms): 114 s on 8 vCPUs (AMD EPYC).", "relaxations of a reference crystal or molecule in each functional, in our DFT code, 8 runs (2 to 8 atoms): 4 to 15 s each on 8 vCPUs (AMD EPYC, Intel Xeon 6975P-C).", "a search for single sites' forms with the learned potential PET-OMat-S 1.0, which only proposes structures (128 atoms): 74 s on 4 vCPUs (AMD EPYC).", "r²SCAN relaxations of one site, in our DFT code (128 atoms): 93 s on 8 vCPUs (Intel Xeon 6975P-C).", "r²SCAN single points at the full cutoff, on the fine mesh with a search for lower electronic states, and on the coarse mesh, in our DFT code (128 atoms): 30 s on one H100.", "single points in PBEsol, RPBE, optB86b-vdW, in our DFT code (128 atoms): 9 s on one H100."]}